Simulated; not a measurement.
{"formula": "Mg3Cr3O8", "space_group": "R-3m", "property": "magnetic ground state among collinear orders", "method": {"name": "r²SCAN+U (U = 1 eV on Cr)", "program": "dft", "known_error": "On oxides and halides with a U in our tests, it told rightly whether a magnet has a net moment or is an antiferromagnet in 158 of 184, missed measured ordered moments by 0.3 μB on average, and gave an order to 10 of 11 that really have none. Its competing phases and elements may have used any of our builds. Put on one zero, their energies agreed within 0.13 meV per atom in nine of ten, but about one magnetic run in fifty ended in another state."}, "notes": ["The moments are spins alone, and a site's is that within a sphere whose radius is about 0.4 of its atom's shortest bond.", "The polarisation is averaged over about 0.1 eV."], "caution": "Some of these results are doubtful; see the notes after them.", "values": {"magnetic_order": "ferromagnetic", "kind_of_order_is_decided_in_this_method": true, "net_moment_μB_per_formula_unit": 8.0, "magnetisation_T": 0.64, "site_moments_μB": {"Cr": 2.25}, "spin_polarisation_at_fermi_level_percent": 100, "whole_band_gap_of_the_insulating_spin_eV": 4.5, "list_of_orders": [{"order": "parallel spins", "energy_meV_per_magnetic_atom": 0}, {"order": "spins opposed in none of the Cr–Cr pairs at 2.95 Å and half at 5.10 Å", "energy_meV_per_magnetic_atom": 8.0}, {"order": "spins opposed in 1/3 of the Cr–Cr pairs at 2.95 Å and half at 5.10 Å", "energy_meV_per_magnetic_atom": 20}, {"order": "spins opposed in 1/3 of the Cr–Cr pairs at 2.95 Å and 5/12 at 5.10 Å", "energy_meV_per_magnetic_atom": 26}]}, "structure": {"cell": {"a": 5.9, "c": 14.407}, "sites": [["Mg", "3a", 0, 0, 0], ["Mg", "6c", 0, 0, 0.3789], ["Cr", "9d", 0.5, 0, 0.5], ["O", "6c", 0, 0, 0.2405], ["O", "18h", 0.1531, 0.8469, 0.0924]], "relaxed_in": "r²SCAN+U (U = 1 eV on Cr)", "starting_structure": "a calculated one from the Alexandria database"}, "ground_state": {"method": "r²SCAN+U", "program": "dft", "energy_above_hull_meV_per_atom": 19}, "notes_on_the_results": {"notes": ["By their coarse meshes of k-points, the list's energies can be several meV off.", "This is the lowest state found from nine collinear starts. The list's distances and energies, per Cr, are from rougher runs with fewer k-points, on the structure relaxed from parallel spins. The list leaves out further states, from +47 up.", "The electrons with a U may settle in several states, and this is the lowest that a search found in this cell.", "It is a half-metal, with its gap in the minority spin.", "The crystal comes out as a metal with its U, which suits insulators: a U favours moments, and an order of charges or orbitals that would open a gap can be missed."]}}